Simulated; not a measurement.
{"molecule": "TiPh(OMe)3", "what": "The cross section and rate for the ionisation of trimethoxo(phenyl)titanium by electrons, with its polarisability, in the gas", "formula": "C9H14O3Ti", "ligands": {"Ph": "phenyl", "OMe": "methoxo"}, "about": "Each species is calculated as one molecule in vacuum, in its lowest form found. Molecules are chosen to fill series, and some have never been made.", "series": ["The ions of MPh(OMe)3, in the gas", "The ions of Ti(OMe)3X, in the gas"], "method": {"structure": "The lowest form found of the neutral, a singlet, from starts that the learned potential OrbMol-v2 proposed. It was relaxed in ωB97X-D3(BJ), in PySCF.", "cross_section": "The binary-encounter-Bethe (BEB) model of Kim and Rudd (Phys. Rev. A 50, 3954), a formula with no fitted constant, on the binding and kinetic energies of Hartree–Fock orbitals from PySCF 2.15.1. Those are in def2-TZVP. The level with the largest share (99%) of the orbital that ωB97X-D3(BJ)'s ion lacks is moved to ωB97M-V's vertical ionisation energy, as is any that lies above that, and the others keep Hartree–Fock's energies, which are often too deep. The rates depend strongly on those levels, so they're rougher than the peak. It's the total over all the ions that a collision gives, but leaves out excitation followed by autoionisation. Orbitals of like energies are listed together. Atoms beyond Ne have that basis uncontracted, and SBKJC core potentials, after Huo and Kim (Chem. Phys. Lett. 319, 576). Ionisation from those cores is left out.", "on_G₀W₀'s_levels": "The same sum, on ωB97X-D3(BJ)'s orbitals in that basis, with their binding energies from PySCF's G₀W₀ (density-fitted, by analytic continuation), and with no level moved. Each estimates a band of the photoelectron spectrum, without spin–orbit coupling, though beyond about 20 eV a real band often breaks up into satellites. Levels that DFT puts deeper than 40 eV only keep DFT's energies, and are marked so. A level's make-up is Löwdin's, in the free atoms' orbitals.", "dipole_and_polarisability": "ωB97M-V without its VV10 term, in PySCF, with all electrons in x2c-TZVPPall and diffuse functions. The polarisability is the electronic part alone, from the dipole in small static fields."}, "checks_against_measurements": ["On 1 measured peak cross section of a transition metal's compound, BEB on Hartree–Fock's levels is off by 0.30 Å² (2.0%), but that is too few to judge. BEB on G₀W₀'s levels is off by 9.7%.", "The rates, and the cross sections away from the peak, aren't checked.", "On 23 measured first photoelectron bands of transition metals' compounds (mostly closed shells), G₀W₀ is off by a mean of 0.25 eV (2.6%) and at most 0.7 eV, which passes the limit of 5% that was set beforehand. Their deeper levels aren't checked.", "On 16 measured polarisabilities (of hydrides, halides, three metallocenes and OsO4), ωB97M-V is off by a mean of 0.31 Å³ (3.6%), which passes the limit of 6% that was set beforehand, as do its trends. It had no case like this one, so this counts as unchecked."], "vertical_ionisation_energy_eV": {"ωB97M-V": 8.52, "PBE0-D3(BJ)": 8.4, "r²SCAN-D4": 8.22, "B2GP-PLYP-D3(BJ)": 8.53}, "Hartree–Fock_orbitals_[binding_eV,kinetic_eV,electrons]": [[8.8, 28.2, 4, "moved to the ionisation energy"], [10.9, 45.5, 2], [12.1, 52.4, 6], [12.4, 49.9, 2], [12.7, 49.6, 4], [13.0, 37.6, 2], [13.3, 24.5, 2], [14.6, 35.4, 2], [15.5, 32.3, 2], [16.6, 39.4, 10], [16.9, 38.7, 6], [17.3, 45.4, 6], [18.6, 26.2, 2], [21.8, 39.1, 4], [24.8, 44.2, 6], [27.1, 42.3, 4], [30.8, 39.1, 2], [35.8, 72.3, 6], [52.5, 65.9, 6], [82.8, 37.6, 2], [305.9, 435.9, 18], [559.0, 794.4, 6]], "BEB_cross_section_Å²": {"10 eV": 0.633, "12 eV": 1.56, "15 eV": 4.08, "20 eV": 9.52, "30 eV": 18.4, "50 eV": 26.2, "70 eV": 28.3, "100 eV": 28.0, "200 eV": 22.8, "500 eV": 13.7, "1000 eV": 8.38}, "its_peak": {"eV": 80, "Å²": 28.5}, "BEB_rate_coefficient_for_Maxwellian_electrons_m³_per_s": {"kT = 2 eV": {"value": 8.9e-16, "with_the_methods'_highest_and_lowest_ionisation_energies": [8.9e-16, 1e-15]}, "kT = 3 eV": {"value": 6.1e-15, "with_the_methods'_highest_and_lowest_ionisation_energies": [6.1e-15, 6.7e-15]}, "kT = 5 eV": {"value": 3.7e-14, "with_the_methods'_highest_and_lowest_ionisation_energies": [3.7e-14, 3.9e-14]}, "kT = 10 eV": {"value": 1.9e-13, "with_the_methods'_highest_and_lowest_ionisation_energies": [1.9e-13, 1.9e-13]}}, "on_G₀W₀'s_levels": {"G₀W₀_levels_[binding_eV,kinetic_eV,electrons,make-up]": [[8.7, 31.0, 4, "95% C 2p"], [9.2, 48.5, 2, "63% C 2p"], [10.4, 58.6, 2, "75% O 2p"], [10.8, 54.9, 6, "63% O 2p"], [11.2, 54.3, 4, "52% O 2p"], [11.7, 38.6, 2, "67% C 2p, 29% H 1s"], [12.1, 25.3, 2, "93% C 2p"], [13.0, 36.6, 2, "70% C 2p, 23% H 1s"], [14.0, 33.2, 2, "71% C 2p, 25% H 1s"], [14.4, 39.3, 2, "92% C 2p"], [15.0, 35.4, 2, "43% C 2p, 36% H 1s"], [15.2, 40.3, 8, "42% C 2p, 32% O 2p"], [15.4, 34.8, 2, "46% C 2p, 26% O 2p"], [15.4, 38.4, 2, "42% C 2p, 30% O 2p"], [15.6, 46.6, 6, "41% O 2p, 33% C 2p"], [16.7, 26.7, 2, "61% C 2p, 26% H 1s"], [18.7, 40.2, 2, "54% C 2p, 30% C 2s"], [19.1, 39.2, 2, "50% C 2p, 31% C 2s"], [21.9, 46.5, 6, "36% C 2s, 31% H 1s"], [22.9, 43.1, 4, "60% C 2s, 28% C 2p"], [25.7, 39.7, 2, "72% C 2s"], [30.1, 72.3, 6, "64% O 2s"], [44.7, 64.8, 6, "96% Ti 3p", "DFT's"], [69.9, 37.0, 2, "96% Ti 3s", "DFT's"], [279.8, 435.5, 18, "99% C 1s", "DFT's"], [522.8, 793.8, 6, "100% O 1s", "DFT's"]], "BEB_cross_section_Å²": {"10 eV": 0.576, "12 eV": 2.13, "15 eV": 5.55, "20 eV": 12.6, "30 eV": 22.8, "50 eV": 31.3, "70 eV": 33.3, "100 eV": 32.6, "200 eV": 26.3, "500 eV": 15.6, "1000 eV": 9.51}, "its_peak": {"eV": 76, "Å²": 33.4}, "BEB_rate_coefficient_for_Maxwellian_electrons_m³_per_s": {"kT = 2 eV": 1.1e-15, "kT = 3 eV": 8e-15, "kT = 5 eV": 4.8e-14, "kT = 10 eV": 2.4e-13}, "agreement": "Its first level, at 8.65 eV, is 2% above ωB97M-V's vertical ionisation energy. Its peak is 17% above that on Hartree–Fock's levels, and its rate at kT = 3 eV is 30% above theirs."}, "in_ωB97M-V": {"dipole_moment_D": 1.89, "mean_polarisability_Å³": 24.6}, "atoms_in_ωB97X-D3(BJ)_Å": "Ti 0.000 0.000 0.000; C 0.891 0.233 -2.932; C 1.513 0.831 -4.033; C 2.161 2.058 -3.887; C 2.189 2.685 -2.638; C 1.566 2.081 -1.543; C 0.906 0.847 -1.668; H 0.386 -0.730 -3.063; H 1.490 0.338 -5.010; H 2.648 2.528 -4.747; H 2.698 3.647 -2.520; H 1.601 2.589 -0.571; C 2.213 -1.276 1.674; O 1.322 -0.328 1.148; H 1.932 -2.298 1.366; H 3.236 -1.070 1.317; H 2.210 -1.227 2.776; C -2.057 -2.046 -0.904; O -0.813 -1.473 -0.595; H -2.120 -2.245 -1.988; H -2.179 -3.001 -0.366; H -2.886 -1.372 -0.623; C -1.336 2.248 1.560; O -1.135 1.227 0.618; H -2.337 2.154 2.013; H -1.267 3.233 1.067; H -0.580 2.202 2.364", "run_times": ["ωB97X-D3(BJ) relaxations of a neutral species, with its vibrations, and its single points in four functionals and with spin–orbit coupling, and its ions at that structure, its Hartree–Fock orbitals and its dipole in small fields, in PySCF (27 atoms): 2,519 s on 16 vCPUs (Intel Xeon).", "ωB97X-D3(BJ) single points of a neutral and its cation, with the neutral's Hartree–Fock orbitals and G0W0 levels, in PySCF (27 atoms): 514 s on 16 vCPUs (AMD EPYC)."]}